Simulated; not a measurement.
{"material": "amorphous Mg₇₀Ag₁₅Cu₁₅", "nominal_atomic_percent": {"Ag": 15.0, "Cu": 15.0, "Mg": 70.0}, "how_its_cells_were_made": "The learned potential PET-MAD-S 1.6 cooled 6 melts of about 100 atoms (starting temperature 1300 to 1400 K) at 14 to 16 K/ps, with its pressure corrected to DFT's, to 45% of their starting temperature, and then to 300 K in a few ps. VASP, in r²SCAN at one k-point, without spin, then relaxed each glass's atoms and volume at 0 K. So fast a quench leaves more disorder than a real glass has, and the composition may really crystallise or unmix.", "cell": "Number 1 of 6. One cell's values scatter about the glass's.", "atoms_in_the_cell": {"Ag": 15, "Cu": 15, "Mg": 70}, "structure": {"method": "A learned potential's quench, relaxed in r²SCAN by VASP.", "cubic_cell_side_angstrom": 12.456, "positions_angstrom": {"Ag": [[0.44, 5.88, 10.96], [2.73, 4.15, 9.69], [1.01, 12.3, 2.84], [8.15, 10.04, 7.14], [0.08, 2.73, 2.67], [5.58, 3.76, 1.2], [9.78, 1.19, 11.29], [8.64, 10.21, 2.76], [6.79, 10.75, 9.44], [0.59, 7.18, 8.17], [10.17, 8.13, 4.71], [7.0, 3.64, 8.79], [0.39, 10.47, 0.63], [9.4, 4.76, 7.56], [4.11, 9.43, 9.65]], "Cu": [[3.15, 0.63, 6.38], [10.97, 3.7, 10.61], [8.16, 7.14, 12.27], [5.09, 1.21, 0.37], [9.33, 1.12, 5.86], [5.38, 1.02, 5.76], [0.14, 7.24, 3.37], [3.76, 4.78, 2.79], [12.22, 11.11, 8.97], [7.12, 9.1, 0.97], [8.41, 0.32, 3.48], [1.74, 12.32, 8.25], [6.32, 5.55, 11.73], [3.55, 7.68, 7.49], [11.07, 11.22, 11.22]], "Mg": [[12.14, 8.85, 10.43], [1.86, 9.68, 8.04], [3.08, 11.93, 0.99], [11.55, 9.84, 3.09], [8.92, 7.47, 7.16], [3.47, 5.43, 12.32], [10.18, 12.14, 1.33], [8.83, 5.55, 4.92], [0.97, 3.32, 11.58], [4.0, 3.26, 5.13], [1.8, 11.05, 10.71], [5.75, 6.77, 1.55], [0.34, 0.77, 0.34], [7.29, 0.27, 7.4], [4.73, 2.46, 8.02], [6.36, 5.61, 6.81], [6.04, 8.27, 11.15], [5.18, 3.29, 11.0], [6.36, 11.68, 1.78], [3.75, 12.26, 3.89], [11.01, 5.16, 3.04], [2.55, 5.32, 7.2], [11.32, 9.31, 7.22], [10.67, 6.43, 9.39], [11.68, 0.41, 7.02], [9.04, 2.82, 3.5], [8.41, 3.74, 11.13], [6.02, 8.48, 7.88], [7.14, 8.26, 4.8], [5.06, 11.34, 11.44], [8.94, 8.91, 9.93], [2.5, 7.34, 10.08], [2.0, 9.75, 2.98], [4.88, 5.85, 9.35], [0.44, 7.78, 0.74], [11.57, 6.2, 6.08], [1.48, 7.99, 5.53], [6.94, 1.05, 10.29], [11.1, 3.22, 5.73], [10.65, 2.98, 0.76], [9.55, 2.24, 8.53], [0.94, 5.02, 1.42], [1.43, 4.87, 4.34], [10.09, 9.14, 0.3], [3.05, 1.3, 10.71], [7.77, 6.2, 9.63], [1.4, 1.75, 4.8], [12.24, 1.14, 9.88], [9.61, 11.68, 9.0], [6.25, 4.79, 3.8], [12.33, 4.29, 8.49], [6.59, 11.29, 4.85], [4.25, 6.72, 4.98], [8.93, 7.47, 2.38], [8.13, 4.84, 1.41], [4.02, 9.74, 5.73], [8.18, 11.18, 11.81], [5.98, 1.8, 3.24], [1.16, 11.23, 5.55], [1.8, 2.36, 7.7], [2.74, 7.09, 2.51], [4.98, 9.34, 2.82], [4.45, 11.79, 8.23], [9.68, 10.98, 5.22], [2.9, 2.47, 1.68], [7.76, 1.69, 0.86], [11.14, 0.7, 3.96], [10.53, 5.96, 12.36], [3.33, 8.93, 0.11], [7.34, 2.9, 6.06]]}}, "density": {"method": "The volume that VASP's r²SCAN gave after the learned potential's quench.", "known_error": "Against 31 measured amorphous metals it was 3% high on average, and its root-mean-square error in a change was 9%.", "g_per_cm3": 3.67}, "resistivity": {"method": "Calculated by the Kubo–Greenwood formula, in r²SCAN without spin, by our plane-wave PAW DFT code, at 500 eV on a shifted 3×3×3 mesh. The formula's delta function is broadened to a half-width of 0.1 eV at 1/e of its height. The conductivity is averaged over the axes. The structure is VASP's relaxed one, with no thermal motion, so the temperature enters only by the Fermi function. Spin–orbit coupling, localisation beyond the cell, and a real sample's impurities, voids and surfaces are left out.", "known_error": "It narrowly missed our bar on 93 measured amorphous metals with under 40% of Mn, Fe and Co. It was about 10% low on average, and the root-mean-square error of the logarithm was 26% (32% among films), against 53% for one constant. By a split made afterwards, the 71 that are based on transition metals give 21% against 28%, with 83% of clearly different pairs in the right order, where our bar is 85%. All ten that measure over 300 µΩ cm came out at 0.4 to 0.7 of that. Only one of the 93 held nitrogen, and none was a boride or phosphide of an early transition metal.", "cautions": ["Some of these results are doubtful; see the notes after them."], "at_300_k_microohm_cm": 50.6, "at_other_broadenings_microohm_cm": {"0.05 eV": 71.4, "0.2 eV": 68.4, "0.4 eV": 78.4}, "notes_on_the_results": {"cautions": ["In this cell, the program found no broadening at which the conductivity is level at 300 K.", "Halving or doubling the broadening changes it by over a fifth, so it isn't converged.", "Among the 16 checked alloys that were calculated at under 100 µΩ cm, one constant did nearly as well as this method (27% against 24%), and so good a conductor can need a larger cell."]}}, "density_of_states": {"method": "Our sums over the same levels, in r²SCAN without spin, by our plane-wave PAW DFT code, each broadened by exp(−x²/s²) with s = 0.15 eV, and counting both spins.", "known_error": "It wasn't checked against measurements. A measured Sommerfeld coefficient is larger than the bare one, by the electrons' coupling to vibrations and spins.", "at_the_fermi_level_per_ev_and_atom": 0.27}, "run_times": ["r²SCAN ground state and Kubo–Greenwood sums in our DFT code (100 atoms): 251 s on 16 vCPUs (AMD EPYC)."]}